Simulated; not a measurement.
{"formula": "TiRuO4", "space_group": "Cmmm", "property": "relaxed structure and formation energy", "method": {"name": "r²SCAN", "program": "dft", "known_error": "On oxides and halides in our tests, it missed measured formation enthalpies by 0.07 eV per atom and volumes by 1% on average. Its competing phases and elements may have used any of our builds. Put on one zero, their energies agreed within 0.13 meV per atom in nine of ten, but about one magnetic run in fifty ended in another state."}, "notes": ["A learned potential took the relaxation's first steps, and DFT finished it. No distortion of lower symmetry was looked for, except any that an order of spins or orbitals brings, so the crystal may be unstable against one.", "The hull is built from a list of measured and predicted phases of these elements, in the same method. Most of those were relaxed by a learned potential and then loosely by DFT, which in a few left the potential's cell as it was.", "In our tests the cohesive energies of 22 transition metals missed by 0.4 eV per atom on average, and a compound carries its elements' errors in proportion.", "A label such as O1 counts that element's sites, in the structure's order.", "The formation energy is relative to ω-Ti (lower in r²SCAN than its usual form), hcp Ru and O₂ molecules.", "Our list of phases has no other structure of this formula, so none was compared.", "Without a U, r²SCAN can turn an insulating oxide or halide with moments into a metal.", "The calculation leaves out spin–orbit coupling, which is strong on Ru, and can change or remove the moments, and with them the order and any gap.", "r²SCAN can give a metal moments that are too large, or that the real one lacks, and can choose the wrong order."], "caution": "Some of these results are doubtful; see the notes after them.", "values": {"formation_energy_eV_per_atom": -2.197, "energy_above_hull_meV_per_atom": 62, "cohesive_energy_eV_per_atom": 5.92, "band_gap_eV": 0.0, "states_at_fermi_level_per_eV_per_atom": 0.1, "unenhanced_sommerfeld_coefficient_mJ_per_K2_per_mol_of_atoms": 0.24, "density_g_per_cm3": 5.59, "volume_Å3_per_atom": 10.55, "magnetic_order": "antiferromagnetic", "kind_of_order_is_decided_in_this_method": true, "net_moment_μB_per_formula_unit": 0.0, "dimensions_of_bonding": 3, "is_polar": false, "nearest_neighbours_Å": {"Ti–O": 1.96, "Ru–O": 1.97}, "neighbours": {"Ti": "6 O (2 at 1.96 and 4 at 1.97 Å) [TiO₆ octahedron, angles 79 to 101°]", "Ru": "6 O (2 at 1.97 and 4 at 1.98 Å) [RuO₆ octahedron, angles 79 to 101°]", "O1": "1 Ru at 1.97 Å and 2 Ti at 1.97 Å", "O2": "1 Ti at 1.96 Å and 2 Ru at 1.98 Å"}, "shortest_distances_of_other_pairs_Å": {"Ti–Ti": 3.05, "Ru–Ru": 3.05, "Ti–Ru": 3.56}, "lowest_mixture_of_other_formulas": [{"formula": "RuO2", "space_group": "P4_2/mnm", "share_of_atoms": 0.5, "formation_energy_eV_per_atom": -1.193, "structure_is_from": "the Materials Project"}, {"formula": "TiO2", "space_group": "I4_1/amd", "share_of_atoms": 0.5, "formation_energy_eV_per_atom": -3.326, "structure_is_from": "the Materials Project"}], "energy_above_that_mixture_meV_per_atom": 62}, "structure": {"cell": {"a": 6.427, "b": 6.457, "c": 3.051}, "sites": [["Ti", "2a", 0, 0, 0], ["Ru", "2c", 0.5, 0, 0.5], ["O", "4h", 0.1941, 0, 0.5], ["O", "4i", 0, 0.3041, 0]], "relaxed_in": "r²SCAN", "before_relaxation": {"source": "a calculated one from the Alexandria database", "space_group": "Cmmm", "cell": {"a": 6.569, "b": 6.683, "c": 2.977}, "sites": [["Ti", "2a", 0, 0, 0], ["Ru", "2c", 0.5, 0, 0.5], ["O", "4h", 0.1941, 0, 0.5], ["O", "4i", 0, 0.3006, 0]]}}, "notes_on_the_results": {"notes": ["The states at the Fermi level are averaged over about 0.1 eV. Its bands overlap so little that this average may be what gives it most of them, so they and the Sommerfeld coefficient are only rough.", "Through its 6 O, Ti shares edges with 2 Ti, and corners with 8 Ru. Through its 6 O, Ru shares edges with 2 Ru, and corners with 8 Ti.", "The TiO₂ in the mixture lies 14 meV per atom below its usual form, which is in space group P4_2/mnm (COD 9001681).", "Against the structure on which the magnetic orders were first compared, the lowest one's relaxation strains the crystal by up to 3.0%.", "It has no gap, as the valence and conduction bands overlap, by at least 0.03 eV."]}, "run_times": {"relaxation_and_ground_state": ["The learned potential PET-MAD, first guess at the structure, which DFT may not use (6 atoms): 11 s on 4 vCPUs (AMD EPYC).", "r²SCAN single point, 11 runs: from 4 s (6 atoms, 400 k-points, light settings) to 18 s (6 atoms, 1,440 k-points, spin-polarised) on 4 vCPUs (AMD EPYC), summing to 95 s.", "r²SCAN single point, 7 runs (spin-polarised): from 7 s (12 atoms, 224 k-points, light settings) to 16 s (24 atoms, 128 k-points, light settings) on 16 vCPUs (AMD EPYC), summing to 75 s.", "r²SCAN relaxation, 7 runs (spin-polarised): from 7 s (6 atoms, 576 k-points, 6 steps) to 36 s (24 atoms, 144 k-points, 11 steps) on 16 vCPUs (AMD EPYC), summing to 2.3 min.", "r²SCAN single point with band energies, 3 runs (12 atoms, 720 k-points, spin-polarised): from 10 s (bands at 14 k-points) to 31 s (bands at 887 k-points) on 16 vCPUs (AMD EPYC), summing to 55 s.", "Together these used 79 vCPU-minutes."]}}